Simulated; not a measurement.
{"formula": "Ni3Sb", "space_group": "Pmmn", "property": "surface energy and work function", "of": {"face": "(0 1 0)", "terminations": ["2 Ni, with NiSb at 1.32 Å beneath it as cut", "NiSb, with 2 Ni at 1.32 Å beneath it as cut"]}, "method": {"name": "r²SCAN on a slab", "program": "dft", "known_error": "In our r²SCAN tests, work functions were 0.2 eV too low on average and up to 0.7 (37 faces of 16 crystals), and five elements' mean surface energies within 21% of measurement; compounds' are untested."}, "notes": ["The slab has no spin, so any moment that Ni would take up at the face is left out.", "The surface stress is rough: in our test on one face of a metal, it went from 0.8 to 1.9 N/m with the mesh and the thickness.", "The cut breaks 31.6 Ni–Ni (2.55 to 2.64 Å) and 31.6 Ni–Sb (2.58 to 2.64 Å) bonds per nm², for the two new faces together.", "The slab's two sides differ, so its energy and stress are their means, and any pair of numbers is in the order of the terminations.", "The slab is bare and stoichiometric. A learned potential (PET-OMat) chose its cut and starting positions, from which r²SCAN relaxed it, with its middle held. A reconstruction may have been missed, and no other thickness was tried.", "The values leave out spin–orbit coupling.", "The remaining notes are on the crystal's structure and ground state.", "A real form can lie above another if it is made at high pressure or temperature. DFT can also misrank two forms, as r²SCAN puts rutile above anatase, and hcp Co above bcc."], "caution": "The crystal's structure or ground state is in some doubt; see the notes after the results.", "values": {"mean_surface_energy_J_per_m2": 1.65, "work_function_eV": [4.6, 4.49], "mean_tensile_surface_stress_averaged_over_directions_N_per_m": 1.7, "outer_atoms_move_out_from_slab_middle_A": [{"Ni": -0.2}, {"Ni": -0.18, "Sb": 0.1}]}, "structure": {"origin_choice": 2, "cell": {"a": 4.244, "b": 5.274, "c": 4.479}, "sites": [["Ni", "2a", 0.25, 0.25, 0.1844], ["Ni", "4e", 0.25, 0.0005, 0.6727], ["Sb", "2b", 0.25, 0.75, 0.1787]], "relaxed_in": "r²SCAN", "starting_structure": "a measured one from the Crystallography Open Database", "slab": {"atoms": 24, "thickness_A": 15.8, "surface_cell": {"a": 4.24, "b": 4.48, "gamma": 90.0}}}, "ground_state": {"method": "r²SCAN", "program": "dft", "energy_above_hull_meV_per_atom": 27, "magnetic_order": "none"}, "notes_on_the_results": {"notes": ["Another cut of this face gives 1.56 J/m².", "Another cut of this face gives 1.58 J/m².", "The remaining notes are on the crystal's structure and ground state.", "Another structure of this formula, one built by analogy with a form of Pt₃Sb, in space group I4/mmm, lies 7 meV per atom below the crystal."]}, "run_times": {"this_property": ["The learned potential PET-OMat, first guess at the structure, which DFT may not use (8 atoms): 10 s on 4 vCPUs (AMD EPYC).", "The learned potential PET-OMat, screening and relaxations of candidate slabs, 4 runs (at most 112 atoms): from 34 s (1 face) to 2.2 min (12 faces) on 16 vCPUs, summing to 4.1 min.", "r²SCAN relaxation in a fixed cell, 5 runs (cell with vacuum): from 20 s (24 atoms, 63 k-points, 3 steps) to 1.8 min (48 atoms, 45 k-points, 4 steps) on 16 vCPUs (AMD EPYC), summing to 4.5 min.", "r²SCAN single point, 7 runs: from 12 s (8 atoms, 13×13×13 k-mesh) to 2.1 min (48 atoms, 91 k-points, cell with vacuum) on 16 vCPUs (AMD EPYC), summing to 6.0 min.", "r²SCAN single point, 2 runs (8 atoms): 36 s (2,145 k-points) and 43 s (2,288 k-points) on 4 vCPUs (Intel Xeon 6975P-C).", "Together these used 4.0 vCPU-hours.", "These runs were for 5 cuts of its faces together."]}}